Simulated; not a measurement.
{"material": "Pd(111) on C-ended W₂C(110) (ζ-Fe₂N structure)", "family": "metal films on conducting carbides and nitrides", "design": {"metal": "Pd(111)", "substrate": "W2C(110):C"}, "interface": "Pd(111) on C-ended W₂C(110) (ζ-Fe₂N structure)", "metal_structure": "fcc", "model": "A clean film on a clean face, at 0 K. It is strained to a common cell with at least six of its atoms to a layer, and never to a smaller one or a multiple of that, even where the two lattices match, so it usually meets the face at many different sites. The work of adhesion is the work to part them, or twice the metal's surface energy if that is less. The contact angle follows from it by the Young–Dupré equation.", "method": "r²SCAN+rVV10 with PAW at 450 eV, in the DFT code. The learned potential PET-MAD searched for the face's reconstruction and the film's placing, and DFT relaxed the lowest that it found, with the ceramic's lower half held and the film's outer layers rigid. There is no dipole correction. Each material's crystal and surface energy, and an insulator's band edges, were calculated once beforehand, and aren't among this design's timed runs.", "check_against_measurements": {"summary": "The work of adhesion was compared with published wetting, mostly read at second hand (Samsonov 1980, Xiao 1996, Nicholas 1998, Frage 2002, and others). Nearly all is of liquid drops, whose works were divided by 0.78, the median ratio of the liquids' measured tensions to the calculated surface energies. Only six pairs on these crystals were scored, too few for a verdict. Changes between Ag, Cu, Co and Ni on TiN were 0.89 J/m² off, against 1.68 for predicting none. The one change of substrate was 2.7 J/m² off, against a single doubtful angle for Co on ZrN, so the least change is supported only for a change of metal. On TiN and TiC, Ag, Cu, Co and Sn came out 0.5 to 1.2 J/m² too high. Pairs that reacted in the laboratory or were disputed were left out, though some are allowed here, such as Co on TiC. The angle was not scored, and the height is unchecked. Those six are all on the rock salt structure. Two that were found later, Cu on Mo₂C and Ag on Ti₂SnC, were missed by 0.1 and 0.2 J/m². The second was calculated to wet fully, so its value is just twice silver's surface energy. The other structures are unchecked, as are films of Sb, Bi and compounds.", "properties": {"work of adhesion": {"bar": "missed, with an error in a change of 1.30 J/m² where at most 0.45 was allowed, on 4 independent changes where 8 were needed", "least_change_taken_as_resolved": "1.5 J/m²"}}}, "known_limit": "The work to part is the strained film's, while the metal's surface energy is the unstrained one. The contact angle, the cap on the work of adhesion and any interface energy therefore mix the two, and may be biased where the strain changes the film's area by over 5%, as it does in this cell. The size of that bias wasn't calculated.", "warnings": ["This face's ending names its highest atoms, or an ionic crystal's highest cation, which needn't make up its whole outer plane."], "work_of_adhesion_J_per_m2": 3.62, "work_to_part_J_per_m2": 3.62, "work_to_part_before_sides_relax_J_per_m2": 4.03, "work_to_part_by_PET_MAD_J_per_m2": 2.99, "given_back_as_sides_relax_J_per_m2": {"film": 0.11, "ceramic": 0.3}, "contact_angle_degrees": 24, "metal_surface_energy_J_per_m2": 1.89, "ceramic_surface_energy_mean_of_both_faces_J_per_m2": 3.34, "first_layer_above_highest_ceramic_atom_angstrom": 1.81, "first_layer_to_nearest_ceramic_atom": {"Pd–W": {"least_angstrom": 2.47, "mean_angstrom": 2.66, "film_atoms": 17, "film_atoms_near_the_least": 14, "near_means_within_angstrom": 0.35}, "Pd–C": {"least_angstrom": 2.01, "mean_angstrom": 2.56, "film_atoms": 17, "film_atoms_near_the_least": 7, "near_means_within_angstrom": 0.35}}, "in_the_top_angstrom_of_a_cell_of_the_bare_face": "4 C and 2 W", "area_angstrom2": 119.7, "film_principal_strains": [0.0621, 0.0107], "angle_as_laid_between_film_shortest_in_plane_bond_and_face_shortest_repeat_degrees": 9.3, "k_mesh": [3, 2, 1], "crystals": ["W₂C is indexed in Pbcn, with a = 4.710 Å, b = 6.064 Å, c = 5.195 Å, as DFT relaxed it. It started from the Materials Project's entry mp-2034, which PET-MAD relaxed first."], "structure_relaxed_by_PET_MAD": {"cell_angstrom": [[7.679, 0.0, 0.0], [0.0, 15.585, 0.0], [0.0, 0.0, 29.79]], "elements": ["W", "W", "W", "W", "W", "W", "C", "C", "C", "C", "C", "C", "C", "C", "C", "C", "C", "C", "W", "W", "W", "W", "W", "W", "W", "W", "W", "W", "W", "W", "W", "W", "W", "W", "W", "W", "W", "W", "W", "W", "W", "W", "C", "C", "C", "C", "C", "C", "C", "C", "C", "C", "C", "C", "W", "W", "W", "W", "W", "W", "W", "W", "W", "W", "W", "W", "W", "W", "W", "W", "W", "W", "W", "W", "W", "W", "W", "W", "C", "C", "C", "C", "C", "C", "C", "C", "C", "C", "C", "C", "W", "W", "W", "W", "W", "W", "W", "W", "W", "W", "W", "W", "W", "W", "W", "W", "W", "W", "Pd", "Pd", "Pd", "Pd", "Pd", "Pd", "Pd", "Pd", "Pd", "Pd", "Pd", "Pd", "Pd", "Pd", "Pd", "Pd", "Pd", "Pd", "Pd", "Pd", "Pd", "Pd", "Pd", "Pd", "Pd", "Pd", "Pd", "Pd", "Pd", "Pd", "Pd", "Pd", "Pd", "Pd", "Pd", "Pd", "Pd", "Pd", "Pd", "Pd", "Pd", "Pd", "Pd", "Pd", "Pd", "Pd", "Pd", "Pd", "Pd", "Pd", "Pd", "Pd", "Pd", "Pd", "Pd", "Pd", "Pd", "Pd", "Pd", "Pd", "Pd", "Pd", "Pd", "Pd", "Pd", "Pd", "Pd", "Pd"], "positions_angstrom": [[2.968, 8.258, 15.581], [2.938, 3.02, 15.567], [2.946, 13.464, 15.597], [6.806, 9.93, 15.579], [6.768, 4.722, 15.578], [6.788, 15.106, 15.554], [1.042, 9.09, 15.732], [1.045, 3.952, 15.709], [1.043, 14.334, 15.608], [4.913, 9.051, 15.754], [4.858, 3.85, 15.751], [4.875, 14.242, 15.817], [3.683, 6.476, 14.817], [3.71, 1.273, 14.809], [3.68, 11.687, 14.851], [7.517, 6.513, 14.858], [7.526, 1.307, 14.832], [7.545, 11.724, 14.903], [1.75, 5.653, 14.702], [1.768, 0.479, 14.693], [1.773, 10.824, 14.751], [5.598, 7.334, 14.667], [5.609, 2.146, 14.727], [5.6, 12.524, 14.722], [4.407, 9.998, 13.897], [4.394, 4.795, 13.866], [4.418, 15.169, 13.889], [0.562, 8.179, 13.866], [0.551, 2.995, 13.877], [0.564, 13.354, 13.836], [3.212, 7.391, 12.899], [3.228, 2.192, 12.897], [3.214, 12.58, 12.917], [7.051, 5.599, 12.912], [7.054, 0.402, 12.901], [7.063, 10.796, 12.93], [2.027, 9.986, 12.033], [2.021, 4.788, 12.027], [2.03, 15.179, 12.018], [5.866, 8.203, 12.026], [5.868, 3.0, 12.03], [5.865, 13.385, 12.032], [3.959, 9.119, 11.987], [3.958, 3.919, 11.972], [3.958, 14.302, 11.984], [0.12, 9.077, 11.977], [0.117, 3.876, 11.978], [0.118, 14.266, 11.964], [6.629, 6.495, 11.042], [6.628, 1.3, 11.039], [6.631, 11.686, 11.048], [2.788, 6.494, 11.037], [2.79, 1.298, 11.036], [2.791, 11.689, 11.042], [4.706, 5.63, 11.031], [4.706, 0.428, 11.037], [4.708, 10.825, 11.042], [0.864, 7.362, 11.024], [0.864, 2.167, 11.025], [0.866, 12.55, 11.019], [7.377, 9.969, 10.085], [7.377, 4.774, 10.085], [7.377, 15.164, 10.085], [3.537, 8.214, 10.085], [3.537, 3.019, 10.085], [3.537, 13.409, 10.085], [6.082, 7.358, 9.182], [6.082, 2.163, 9.182], [6.082, 12.553, 9.182], [2.242, 5.629, 9.183], [2.242, 0.434, 9.183], [2.242, 10.824, 9.183], [4.942, 10.064, 8.243], [4.942, 4.869, 8.243], [4.942, 15.259, 8.243], [1.103, 8.118, 8.242], [1.103, 2.923, 8.242], [1.103, 13.314, 8.242], [6.859, 9.105, 8.284], [6.859, 3.91, 8.284], [6.859, 14.3, 8.284], [3.019, 9.078, 8.284], [3.019, 3.883, 8.284], [3.019, 14.273, 8.284], [3.2, 6.332, 5.502], [3.2, 1.137, 5.502], [3.2, 11.528, 5.502], [7.039, 6.655, 5.5], [7.039, 1.46, 5.5], [7.039, 11.85, 5.5], [0.01, 5.623, 7.279], [0.01, 0.428, 7.279], [0.01, 10.818, 7.279], [3.85, 7.365, 7.279], [3.85, 2.17, 7.279], [3.85, 12.56, 7.279], [2.428, 9.919, 6.526], [2.428, 4.724, 6.526], [2.428, 15.114, 6.526], [6.268, 8.265, 6.526], [6.268, 3.07, 6.526], [6.268, 13.46, 6.526], [1.415, 7.319, 5.757], [1.415, 2.124, 5.757], [1.415, 12.514, 5.757], [5.256, 5.668, 5.756], [5.256, 0.473, 5.756], [5.256, 10.864, 5.756], [7.392, 6.047, 17.708], [12.416, 5.025, 17.513], [9.543, 4.186, 17.645], [7.933, 8.718, 17.667], [12.802, 7.852, 17.496], [10.084, 6.851, 17.664], [8.23, 11.476, 17.488], [5.458, 10.614, 17.654], [10.503, 9.7, 17.713], [8.764, 14.24, 17.632], [6.004, 13.332, 17.508], [10.972, 12.343, 17.805], [9.322, 16.999, 17.51], [6.527, 16.15, 17.784], [11.514, 15.131, 17.576], [6.967, 18.787, 17.702], [11.995, 17.874, 17.662], [9.014, 5.656, 19.895], [6.286, 4.774, 19.884], [11.248, 3.853, 19.832], [9.458, 8.392, 19.906], [6.72, 7.548, 19.848], [11.76, 6.569, 19.793], [9.825, 11.171, 19.903], [7.172, 10.27, 19.845], [12.153, 9.321, 19.871], [10.338, 13.938, 19.885], [7.618, 13.002, 19.802], [12.642, 12.098, 19.889], [10.835, 16.657, 19.824], [8.152, 15.744, 19.867], [5.397, 14.826, 19.872], [8.582, 18.472, 19.87], [5.84, 17.614, 19.929], [10.615, 5.355, 22.043], [7.905, 4.438, 22.043], [5.194, 3.521, 22.043], [11.066, 8.105, 22.043], [8.356, 7.188, 22.043], [5.646, 6.272, 22.043], [11.518, 10.856, 22.043], [8.808, 9.939, 22.043], [6.098, 9.022, 22.043], [11.97, 13.606, 22.043], [9.26, 12.689, 22.043], [6.55, 11.772, 22.043], [12.422, 16.356, 22.043], [9.711, 15.44, 22.043], [7.001, 14.523, 22.043], [10.163, 18.19, 22.043], [7.453, 17.273, 22.043], [7.302, 5.966, 24.29], [12.271, 5.049, 24.29], [9.561, 4.132, 24.29], [7.754, 8.716, 24.29], [12.723, 7.8, 24.29], [10.012, 6.883, 24.29], [8.206, 11.467, 24.29], [5.496, 10.55, 24.29], [10.464, 9.633, 24.29], [8.657, 14.217, 24.29], [5.947, 13.3, 24.29], [10.916, 12.384, 24.29], [9.109, 16.968, 24.29], [6.399, 16.051, 24.29], [11.368, 15.134, 24.29], [6.851, 18.801, 24.29], [11.819, 17.884, 24.29]]}, "structure_relaxed_by_DFT": {"cell_angstrom": [[7.679, 0.0, 0.0], [0.0, 15.585, 0.0], [0.0, 0.0, 29.79]], "elements": ["W", "W", "W", "W", "W", "W", "C", "C", "C", "C", "C", "C", "C", "C", "C", "C", "C", "C", "W", "W", "W", "W", "W", "W", "W", "W", "W", "W", "W", "W", "W", "W", "W", "W", "W", "W", "W", "W", "W", "W", "W", "W", "C", "C", "C", "C", "C", "C", "C", "C", "C", "C", "C", "C", "W", "W", "W", "W", "W", "W", "W", "W", "W", "W", "W", "W", "W", "W", "W", "W", "W", "W", "W", "W", "W", "W", "W", "W", "C", "C", "C", "C", "C", "C", "C", "C", "C", "C", "C", "C", "W", "W", "W", "W", "W", "W", "W", "W", "W", "W", "W", "W", "W", "W", "W", "W", "W", "W", "Pd", "Pd", "Pd", "Pd", "Pd", "Pd", "Pd", "Pd", "Pd", "Pd", "Pd", "Pd", "Pd", "Pd", "Pd", "Pd", "Pd", "Pd", "Pd", "Pd", "Pd", "Pd", "Pd", "Pd", "Pd", "Pd", "Pd", "Pd", "Pd", "Pd", "Pd", "Pd", "Pd", "Pd", "Pd", "Pd", "Pd", "Pd", "Pd", "Pd", "Pd", "Pd", "Pd", "Pd", "Pd", "Pd", "Pd", "Pd", "Pd", "Pd", "Pd", "Pd", "Pd", "Pd", "Pd", "Pd", "Pd", "Pd", "Pd", "Pd", "Pd", "Pd", "Pd", "Pd", "Pd", "Pd", "Pd", "Pd"], "positions_angstrom": [[2.992, 8.24, 15.576], [2.951, 3.008, 15.554], [2.951, 13.431, 15.597], [6.824, 9.93, 15.58], [6.798, 4.736, 15.585], [6.805, 15.108, 15.535], [1.069, 9.112, 15.694], [1.055, 3.96, 15.68], [1.062, 14.347, 15.574], [4.927, 9.022, 15.677], [4.872, 3.82, 15.728], [4.879, 14.22, 15.782], [3.689, 6.465, 14.801], [3.71, 1.262, 14.797], [3.696, 11.667, 14.844], [7.523, 6.515, 14.846], [7.531, 1.319, 14.834], [7.542, 11.705, 14.875], [1.739, 5.652, 14.666], [1.745, 0.48, 14.653], [1.764, 10.824, 14.699], [5.576, 7.317, 14.61], [5.589, 2.144, 14.687], [5.587, 12.524, 14.689], [4.427, 10.01, 13.832], [4.416, 4.794, 13.838], [4.426, 15.166, 13.859], [0.582, 8.172, 13.831], [0.564, 2.993, 13.839], [0.589, 13.332, 13.804], [3.23, 7.376, 12.875], [3.251, 2.186, 12.88], [3.234, 12.576, 12.901], [7.087, 5.61, 12.89], [7.086, 0.412, 12.883], [7.078, 10.803, 12.9], [2.034, 9.975, 11.994], [2.033, 4.778, 11.991], [2.037, 15.173, 11.99], [5.874, 8.208, 11.991], [5.874, 3.01, 11.998], [5.879, 13.406, 11.989], [3.96, 9.114, 11.956], [3.961, 3.919, 11.955], [3.959, 14.302, 11.966], [0.12, 9.072, 11.956], [0.12, 3.872, 11.954], [0.124, 14.262, 11.947], [6.633, 6.492, 11.032], [6.637, 1.301, 11.03], [6.632, 11.685, 11.036], [2.794, 6.492, 11.026], [2.8, 1.296, 11.031], [2.794, 11.691, 11.038], [4.712, 5.629, 11.025], [4.717, 0.43, 11.036], [4.709, 10.829, 11.026], [0.87, 7.355, 11.022], [0.874, 2.16, 11.027], [0.871, 12.545, 11.014], [7.377, 9.969, 10.085], [7.377, 4.774, 10.085], [7.377, 15.164, 10.085], [3.537, 8.214, 10.085], [3.537, 3.019, 10.085], [3.537, 13.409, 10.085], [6.082, 7.358, 9.182], [6.082, 2.163, 9.182], [6.082, 12.553, 9.182], [2.242, 5.629, 9.183], [2.242, 0.434, 9.183], [2.242, 10.824, 9.183], [4.942, 10.064, 8.243], [4.942, 4.869, 8.243], [4.942, 15.259, 8.243], [1.103, 8.118, 8.242], [1.103, 2.923, 8.242], [1.103, 13.314, 8.242], [6.859, 9.105, 8.284], [6.859, 3.91, 8.284], [6.859, 14.3, 8.284], [3.019, 9.078, 8.284], [3.019, 3.883, 8.284], [3.019, 14.273, 8.284], [3.2, 6.332, 5.502], [3.2, 1.137, 5.502], [3.2, 11.528, 5.502], [7.039, 6.655, 5.5], [7.039, 1.46, 5.5], [7.039, 11.85, 5.5], [0.01, 5.623, 7.279], [0.01, 0.428, 7.279], [0.01, 10.818, 7.279], [3.85, 7.365, 7.279], [3.85, 2.17, 7.279], [3.85, 12.56, 7.279], [2.428, 9.919, 6.526], [2.428, 4.724, 6.526], [2.428, 15.114, 6.526], [6.268, 8.265, 6.526], [6.268, 3.07, 6.526], [6.268, 13.46, 6.526], [1.415, 7.319, 5.757], [1.415, 2.124, 5.757], [1.415, 12.514, 5.757], [5.256, 5.668, 5.756], [5.256, 0.473, 5.756], [5.256, 10.864, 5.756], [7.432, 6.051, 17.693], [12.457, 5.037, 17.464], [9.56, 4.206, 17.59], [7.992, 8.733, 17.618], [12.886, 7.859, 17.433], [10.132, 6.858, 17.634], [8.274, 11.499, 17.437], [5.502, 10.626, 17.64], [10.553, 9.703, 17.676], [8.795, 14.261, 17.583], [6.007, 13.308, 17.438], [10.996, 12.349, 17.793], [9.353, 16.998, 17.463], [6.557, 16.122, 17.77], [11.541, 15.137, 17.521], [7.009, 18.76, 17.659], [12.052, 17.876, 17.6], [9.03, 5.653, 19.854], [6.29, 4.768, 19.831], [11.264, 3.862, 19.772], [9.462, 8.389, 19.86], [6.716, 7.555, 19.8], [11.782, 6.583, 19.741], [9.815, 11.172, 19.853], [7.196, 10.274, 19.794], [12.169, 9.329, 19.821], [10.342, 13.957, 19.839], [7.628, 13.026, 19.742], [12.671, 12.107, 19.846], [10.866, 16.672, 19.762], [8.176, 15.763, 19.823], [5.394, 14.824, 19.826], [8.61, 18.479, 19.818], [5.849, 17.624, 19.88], [10.599, 5.355, 21.981], [7.889, 4.439, 21.981], [5.179, 3.522, 21.981], [11.051, 8.106, 21.981], [8.34, 7.189, 21.981], [5.63, 6.272, 21.981], [11.502, 10.856, 21.981], [8.792, 9.939, 21.981], [6.082, 9.023, 21.981], [11.954, 13.606, 21.981], [9.244, 12.69, 21.981], [6.534, 11.773, 21.981], [12.406, 16.357, 21.981], [9.696, 15.44, 21.981], [6.985, 14.523, 21.981], [10.147, 18.19, 21.981], [7.437, 17.274, 21.981], [7.286, 5.967, 24.228], [12.255, 5.05, 24.228], [9.545, 4.133, 24.228], [7.738, 8.717, 24.228], [12.707, 7.8, 24.228], [9.997, 6.883, 24.228], [8.19, 11.467, 24.228], [5.48, 10.55, 24.228], [10.448, 9.634, 24.228], [8.642, 14.218, 24.228], [5.931, 13.301, 24.228], [10.9, 12.384, 24.228], [9.093, 16.968, 24.228], [6.383, 16.051, 24.228], [11.352, 15.134, 24.228], [6.835, 18.802, 24.228], [11.803, 17.885, 24.228]]}, "run_times": ["search of a film's placings with PET-MAD (176 atoms): 123 s on 16 vCPUs (AMD EPYC).", "r²SCAN+rVV10 relaxation of a slab, 5 runs (68 to 176 atoms): 36 to 457 s each on 16 vCPUs (AMD EPYC, Intel Xeon)."]}